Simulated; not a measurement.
{"formula": "MgInF3", "space_group": "C2/m", "property": "lattice thermal conductivity", "of": {"temperature_K": 300}, "method": {"name": "the phonons' Boltzmann equation with three-phonon, four-phonon and isotope scattering, and wave-like tunnelling between branches, on forces from r²SCAN+rVV10", "program": "The DFT code, phono3py 4.13 and FourPhonon 1.3, with our own scripts for the force constants", "known_error": "In our tests near 300 K, some in PBEsol, crystals that were too anharmonic for this method or had imaginary modes came out at 0.3 to 4 times the measured value."}, "notes": ["The crystal is taken as perfectly ordered, and any mixing of its elements on one kind of site, as in a solid solution, would usually lower the conductivity, and greatly if their masses differ widely.", "An element's sites are numbered in the order in which the structure lists them.", "Wavevectors q are in the reciprocal axes of the conventional cell.", "The remaining notes are on the crystal's structure and ground state.", "The gap of a halide in r²SCAN+rVV10 is typically 25 to 35% too narrow, by our tests."], "caution": "Some of these results are doubtful; see the notes after them.", "structure": {"cell": {"a": 9.688, "b": 3.886, "c": 8.736, "beta": 105.75}, "sites": [["Mg", "4i", 0.1296, 0, 0.4344], ["In", "4i", 0.3538, 0, 0.15], ["F", "4i", 0.0815, 0, 0.6466], ["F", "4i", 0.1574, 0, 0.2267], ["F", "4i", 0.3429, 0, 0.5394]], "relaxed_in": "r²SCAN+rVV10", "starting_structure": "a calculated one from the Alexandria database"}, "values": {"conductivity_W_per_m_K": null}, "ground_state": {"method": "r²SCAN+rVV10", "program": "dft", "energy_above_hull_meV_per_atom": 94, "magnetic_order": "none"}, "notes_on_the_results": {"notes": ["The conductivity isn't settled, since at 300 K the calculated widths of its phonons are on average 13.3% of their frequencies, and we trust this perturbation theory only up to 8%. Without four-phonon scattering, whose calculated rates are unsure once they are so high, the mean width would be 8.0%. The fitted force constants give no imaginary phonon.", "Much of the heat would pass by tunnelling between modes, which this method overestimates in a crystal of weakly bound layers, chains or molecules. The solution itself came to 0.94 W/(m K), as a mean over directions. That and the figures below may be far off, and count as no values. In our tests, crystals that were too anharmonic mostly came out at 0.4 to 0.9 times their measured conductivities, but CuI at 4 times. The force constants were fitted to the forces in 142 randomly displaced supercells, with Born charges found by perturbation theory with r²SCAN.", "By direction, the solution came to 0.79 W/(m K) along a, 1.60 along b and 0.47 along c, and its principal values are 0.41, 0.80 and 1.60. The lowest lies 7° from the normal to a and b. The lowest isn't settled, since much of it is tunnelling between modes, which this method overestimates across weakly bound layers or chains.", "The heat capacity is 2.26 MJ/(m³ K). In displacements as large as classical thermal motion's, the cubic forces are 25% of the harmonic ones. The strongest bonds set that figure, which says little of a loosely held atom. Over all the modes, most of which carry little heat, the phonons' widths are on average 13.3% of their frequencies, and would be 8.0% without four-phonon scattering. Four-phonon collisions make 28% of the scattering of those that carry the heat.", "Half of the heat is carried by phonons below 241 cm⁻¹, and nine tenths below 453, in a spectrum that reaches 590. Half is carried by free paths of over 1.00 nm, in modes that hold 7.2% of the heat capacity. Half is carried by phonons that are faster than 2.0 km/s, and half by those that live longer than 0.46 ps. These medians follow whichever modes still carry the heat, so more scattering can raise them.", "By frequency, in steps of 100 cm⁻¹ from zero, the shares of the heat are 30, 12, 21, 24, 6 and 7%. By branch, counted from the lowest at each wavevector, the first 6 carry 5, 7, 9, 2, 2 and 3%, and the other 24 together 72%.", "These are the 8 modes with the largest shares of the heat on this mesh of 910 wavevectors, each with its number of equivalent wavevectors, its frequency, speed and lifetime, and their joint share: branch 3 at q = (1/5, 0, 0), ×2, 25 cm⁻¹, 3.3 km/s, 8.3 ps, 1.9%; branch 3 at q = (0, 0, 1/7), ×2, 16 cm⁻¹, 2.8 km/s, 11 ps, 1.4%; branch 3 at q = (1/5, 0, −1/7), ×2, 26 cm⁻¹, 3.2 km/s, 6.1 ps, 1.2%; branch 3 at q = (0, 1/13, 0), ×2, 29 cm⁻¹, 3.5 km/s, 3.7 ps, 0.9%; branch 1 at q = (1/5, 0, −1/7), ×2, 10 cm⁻¹, 1.4 km/s, 20 ps, 0.8%; branch 2 at q = (1/5, 1/13, −1/7), ×4, 24 cm⁻¹, 2.1 km/s, 4.8 ps, 0.7%; branch 2 at q = (0, 1/13, 0), ×2, 15 cm⁻¹, 2.2 km/s, 7.2 ps, 0.7%; branch 2 at q = (0, 1/13, 1/7), ×4, 17 cm⁻¹, 1.9 km/s, 5.0 ps, 0.6%. The modes nearest Γ also stand for the longer waves that the mesh misses, so their shares, and those of the lowest frequencies, depend on the mesh. The four-phonon rates are sampled at random, so the lifetime and share of a mode that is scattered mostly that way can be far off.", "It would be 31% higher without four-phonon scattering, 1% higher with one isotope of each element, and 1% lower by relaxation times, which treat every collision as resisting the flow. Tunnelling between modes gives 42% of it, or 0.39 W/(m K), which is left out of the shares of the heat above. Our own correction for the longest sound waves, which phono3py's mesh samples poorly, gives 3% of the conductivity. In grains of 100 nm, whose walls scatter every phonon, it is 0.92 W/(m K), or 98% as much. That includes 0.39 W/(m K) of tunnelling, which was calculated again with the walls' scattering added to the modes' widths. Of the heat in those grains, tunnelling aside, half is carried below 246 cm⁻¹ and nine tenths below 453, and the lowest three branches carry 19%. Tunnelling isn't calculated again for the mean values without four-phonon scattering and with one isotope of each element, but is held at 0.39 W/(m K).", "By the fitted force constants, the lowest optical mode at Γ is 33 cm⁻¹, moving the atoms mostly along b, with 42% of its kinetic energy on F (19% on F1 and 14% on F3), 41% on In and 17% on Mg; and the lowest mode of the waves that double the cell, at q = (0, 0, 1/2), is 17 cm⁻¹, moving the atoms mostly along a, with 59% of its kinetic energy on In, 29% on F (10% on F3 and 10% on F1) and 12% on Mg. Under 40 cm⁻¹ the fit can be off by tens of cm⁻¹, and can hide a weak instability. A mode can be low because its atoms are heavy, so these shares needn't show which atom is held most loosely.", "At 300 K its phonons are strongly damped. Heat then also shifts their frequencies, which is left out, and can change the value by a third or more.", "In its harmonic spectrum, by frozen waves, a mode at Γ or on the zone's boundary is too soft, beside the calculation's noise, to be sure of its frequency or that it's real."]}, "run_times": {"this_property": ["Drawing of randomly displaced supercells: 2 s on 4 vCPUs (AMD EPYC).", "r²SCAN+rVV10 single point, 86 runs: from 5 s (30 atoms, 16 k-points) to 12 s (50 atoms, 8 k-points) on 16 vCPUs (AMD EPYC), summing to 11 min.", "r²SCAN+rVV10 single point, 60 runs: from 8 s (30 atoms, 2×2×2 k-mesh) to 19 s (50 atoms, 4 k-points) on 4 vCPUs (AMD EPYC), summing to 14 min.", "r²SCAN DFPT permittivity and Born charges with their ground state (10 atoms, 98 k-points, further k-points of its own for the field's response): 28 s on 16 vCPUs (AMD EPYC).", "phono3py and FourPhonon, phonon Boltzmann transport with three-phonon scattering and randomly sampled four-phonon processes, after a fit of force constants to given forces (10 atoms, 910 three-phonon q-points): 3.6 min on 16 vCPUs (Intel Xeon).", "Together these used 4.9 vCPU-hours."]}}